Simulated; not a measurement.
{"formula": "PtSi3P2", "space_group": "P1", "property": "point defect", "of": {"defect": "Si vacancy", "site": ["Si", "1a", 0.2045, 0.7375, 0.8379]}, "method": {"name": "DD-RSH-CAM supercell at one k-point, with the atoms held where r²SCAN left them after a search in PBEsol, and corrected for its size", "program": "VASP 6.6.1, with our DFT code for the band gap and the permittivities, and pydefect 0.10.1 for the correction"}, "notes": ["Only the nearest neighbours are listed, so longer bonds may be left out."], "caution": "Some of these results are doubtful; see the notes after them.", "structure": {"cell": {"a": 4.868, "b": 5.502, "c": 8.104, "alpha": 91.51, "beta": 93.48, "gamma": 108.03}, "sites": [["Pt", "1a", 0, 0, 0], ["Pt", "1a", 0.1471, 0.283, 0.442], ["Si", "1a", 0.2045, 0.7375, 0.8379], ["Si", "1a", 0.3245, 0.0389, 0.2457], ["Si", "1a", 0.5012, 0.3092, 0.6743], ["Si", "1a", 0.7083, 0.6155, 0.1107], ["Si", "1a", 0.8134, 0.2471, 0.1961], ["Si", "1a", 0.8156, 0.8932, 0.5152], ["P", "1a", 0.339, 0.403, 0.9203], ["P", "1a", 0.4431, 0.682, 0.3273], ["P", "1a", 0.6423, 0.9778, 0.7593], ["P", "1a", 0.9427, 0.5554, 0.6046]], "relaxed_in": "r²SCAN", "starting_structure": "a calculated one from the Materials Project"}, "values": {"host_band_gap_eV": 0.8, "stable_charges": [2, 0, -1, -2], "further_charges_may_be_stable": true, "transition_levels": [{"charges": "+2/0", "above_valence_band_eV": 0.0, "below_conduction_band_eV": 0.8}, {"charges": "0/-1", "above_valence_band_eV": 0.34, "below_conduction_band_eV": 0.46}, {"charges": "-1/-2", "above_valence_band_eV": 0.67, "below_conduction_band_eV": 0.13}]}, "ground_state": {"method": "r²SCAN", "program": "our DFT code", "energy_above_hull_meV_per_atom": 0, "magnetic_order": "none"}, "notes_on_the_results": {"notes": ["Charges from +2 to −2 were calculated, in a supercell of 48 atoms whose images lie 9.7 Å apart. There, at one mean-value k-point, away from Γ, VASP relaxed 16 defect structures with PBEsol, and then, with r²SCAN, the best at each charge that the defect held. A relaxation stops, often at its first step in the second functional, once it is predicted to gain under 4 meV more in the first or 8 meV in the second, and that gain is counted. One that runs out of steps may have up to 50 meV left. The size correction (after Kumagai and Oba) uses a static permittivity of 17.3 to 18.7 by axis. Of three sites it is on the one that is lowest at a charge of 0, by 0.04 and 0.22 eV in PBEsol. Its other charges were started only there, and on another site its levels may differ. Of the six sites that Si has, only three were calculated.", "VASP then ran DD-RSH-CAM on five of the defect's structures and on the perfect cell, with the atoms held. Those are the states that were stable in r²SCAN or might become so, and the hybrid hasn't tested any other charge. The valence-band top is the perfect cell's highest level, moved by r²SCAN's step from its k-point to the true top, and the gap of 0.8 eV is DD-RSH-CAM's by our DFT code. These values leave out spin–orbit coupling, which narrows the ground state's gap by 0.02 eV. DD-RSH-CAM's share of exact exchange falls from 100% at short range to 6% at long range, which is the inverse of the crystal's electronic permittivity, and is half way between at 0.4 Å. Where a band edge is made of d levels whose shell isn't full, DD-RSH-CAM's gap can be far too wide: by 1 to 3 eV in the monoxides from MnO to NiO (Liu et al., 2020, J. Phys.: Condens. Matter 32, 015502). In our tests it is 0.7 eV too wide in TiO₂, whose shell is empty, and in LiCoO₂, whose cobalt has no moment, it is 6.5 eV where HSE06 gives 4.2.", "As the Fermi level rises through the gap, the defect's charge seems to go from +2 to 0, then −1, then −2. (+2/0) lies 0.00 eV above the valence-band top and 0.80 eV below the conduction-band bottom. It takes more than one electron at once, but there the charge +1 lies 0.05 eV higher, so near that a negative U isn't shown. (0/−1) lies 0.34 eV above the valence-band top and 0.46 eV below the conduction-band bottom. (−1/−2) lies 0.67 eV above the valence-band top and 0.13 eV below the conduction-band bottom.", "Counting from the valence-band top, the study from r²SCAN's energies, in HSE06's gap of 1.0 eV, has (+2/0) at 0.06 eV; (0/−1) at 0.45 eV; (−1/−2) at 0.86 eV. That puts (+2/0) 0.96 eV, (0/−1) 0.57 eV and (−1/−2) 0.16 eV below HSE06's conduction-band bottom.", "At a charge of 0, its 3 nearest P (at first 2.24 to 2.27 Å away) move about 0.2 Å inwards, and its nearest Pt (at first 2.40 Å away) moves about 0.15 Å outwards. At a charge of −1, with one unpaired electron and 52% of the atoms' spin on two P, its 3 nearest P (at first 2.24 to 2.27 Å away) move about 0.15 Å inwards, and its nearest Pt (at first 2.40 Å away) moves about 0.15 Å outwards. At a charge of −2, its 3 nearest P (at first 2.24 to 2.27 Å away) move about 0.15 Å inwards, and its nearest Pt (at first 2.40 Å away) moves about 0.15 Å outwards. At a charge of +2, one P atom nearby moves 1.3 Å towards the site, and then has 2 P at 2.22 to 2.39 Å and 2 Si at 2.35 to 2.59 Å.", "That near the valence-band top, and at so high a charge, (+2/0) may not lie in the gap at all, given the error of the correction for the cell's size. That near the conduction-band bottom, and at so high a charge, (−1/−2) may not lie in the gap at all, given the error of the correction for the cell's size.", "The study in r²SCAN has these doubts, which the hybrid hasn't tested. Two or more of the vacancy's holes can bond the anions around it in many ways, and the search began from few of those. In our tests on cations' vacancies a wider one lowered some states by over 1 eV, and changed the stable charges of 25 of 38, mostly by adding a positive one low in the gap. So at the charges that hold that many holes the energy may be too high, and a stable charge or a level may be missing or wrong. A separate search, for the crystal's doping limits, found this defect lower, with a formation energy at the valence-band top of 2.37 eV at a charge of +1, though perhaps on another site. So a stable charge or a level may be missing or wrong here.", "The remaining notes are on the crystal's structure and ground state.", "At its size, the gap in r²SCAN is typically 20 to 40% too narrow, by our tests, and can be under half the real one."], "on_the_method": {"known_error": "This sort of defect wasn't checked systematically, but donors' levels deeper than 0.1 eV were 0.4 eV from measured ones on average, and anion vacancies' 0.2 eV."}}, "run_times": {"this_property": ["Our DFT code, r²SCAN DFPT permittivity and Born charges with their ground state (12 atoms, 120 k-points, further k-points of its own for the field's response): 74 s on 16 vCPUs (AMD EPYC).", "Our DFT code, RPA@r²SCAN dielectric matrix at one q-point with its ground state (12 atoms, 4 k-points, 858 empty bands, 150 eV screening cutoff): 31 s on 16 vCPUs (AMD EPYC).", "Our DFT code, DD-RSH-CAM single point (12 atoms, 80 k-points): 3.4 min on 16 vCPUs (AMD EPYC).", "Our DFT code, DD-RSH-CAM's screened stand-in single point with band energies (12 atoms, 80 k-points, bands at 7 k-points): 3.9 min on 16 vCPUs (AMD EPYC).", "Our DFT code, r²SCAN single point (12 atoms, 48 k-points): 16 s on 4 vCPUs (AMD EPYC).", "Our DFT code, HSE06 single point with band energies (12 atoms, 80 k-points, bands at 7 k-points): 3.8 min on 16 vCPUs (AMD EPYC).", "Our DFT code, r²SCAN single point with band energies (12 atoms, 96 k-points, bands at 4 k-points): 19 s on 4 vCPUs (AMD EPYC).", "Our DFT code, r²SCAN DFPT Γ-point phonons, permittivity and Born charges with their ground state (12 atoms, 120 k-points, further k-points of its own for the field's response): 2.0 min on 16 vCPUs (AMD EPYC).", "pydefect, finite-size charge corrections, 19 runs: 2 to 3 s each on 4 vCPUs (AMD EPYC), summing to 49 s.", "Its runs, timed or not, include those on the perfect crystal, and the semilocal search for the defect's structures."]}}